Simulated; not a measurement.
{"formula": "Na5CoO2Te", "space_group": "P4/mmm", "property": "orbital make-up of the electronic states", "method": {"name": "r²SCAN, with Löwdin's projections of the states", "program": "our DFT code", "known_error": "In our tests on 61 crystals, our DFT code and VASP agreed within 0.05 eV on a centre and 1 point on a share nine times in ten, but another choice of orbitals often changes a share by 10 to 60% of itself, and typically moves a centre by 0.1 eV, or by 0.3 for an early metal's d and 0.7 for a metal's p."}, "notes": ["Our DFT code projects the states on free atoms' orbitals, made orthogonal by Löwdin's method, and our own script averages over energy, so counts and shares are approximate.", "A shell's centre is the mean energy of the middle 80% of its filled states, over all its element's atoms, and its marks are the means around their 10% and 90% points. Its count includes its share of the bonds, so a formally empty shell has one too.", "What a shell has below the lowest energy that is counted, as in the 2s bands of N, O and F, is left out, so its count can be short.", "Energies are from the valence-band top, and states are counted down to −12 eV, or −17 for Te 5s. A shell may have gaps between its marks, so its centre is a mean and needn't be a level. Weight in a distant band can pull a mark far out, and the centre too.", "The shares of the highest filled and the lowest empty state are means over any states that are degenerate with them. Those within 0.3 eV can differ, since a flatter band nearby can outweigh that state.", "These states are calculated without spin–orbit coupling, which would split Te 5p.", "The remaining notes are on the crystal's structure and ground state.", "r²SCAN can choose the wrong magnetic order, or give one to a crystal that really has none."], "caution": "Some of these results are doubtful; see the notes after them.", "values": {"filled_shells": {"Co 3d": {"electrons_per_atom": 7.5, "centre_eV": -1.8, "lower_mark_eV": -5.2, "upper_mark_eV": -0.1}, "O 2p": {"electrons_per_atom": 5.2, "centre_eV": -3.9, "lower_mark_eV": -5.4, "upper_mark_eV": -2.0}, "Te 5s": {"electrons_per_atom": 1.8, "centre_eV": -10.68, "lower_mark_eV": -10.8, "upper_mark_eV": -10.6}, "Te 5p": {"electrons_per_atom": 5.3, "centre_eV": -2.15, "lower_mark_eV": -3.0, "upper_mark_eV": -1.5}}, "shares_within_0.3_eV_of_the_valence_band_top_percent": {"Co 3d": 95, "the rest": 4}, "shares_within_0.3_eV_of_the_conduction_band_bottom_percent": {"O 2p": 14, "Co 3d": 3, "Te 5s": 3, "Te 5p": 2, "the rest": 78}, "shares_of_the_highest_filled_state_percent": {"Co 3d": 97, "the rest": 3}, "shares_of_the_lowest_empty_state_percent": {"O 2p": 15, "Te 5s": 4, "the rest": 81}}, "structure": {"cell": {"a": 4.746, "c": 8.155}, "sites": [["Na", "1a", 0, 0, 0], ["Na", "4i", 0, 0.5, 0.2663], ["Co", "1b", 0, 0, 0.5], ["O", "2g", 0, 0, 0.2871], ["Te", "1c", 0.5, 0.5, 0]], "relaxed_in": "r²SCAN", "starting_structure": "a calculated one from the Alexandria database"}, "ground_state": {"method": "r²SCAN", "program": "our DFT code", "energy_above_hull_meV_per_atom": 0, "magnetic_order": "antiferromagnetic"}, "notes_on_the_results": {"notes": ["The rest of the states lies in shells that aren't named, such as most elements' outer s, or in no orbital, as between the atoms. At the conduction-band bottom it is so large that the named shells are a poor description. Most metals' empty p shells aren't projected on, so their neighbours' counts and shares take in part of that weight.", "The remaining notes are on the crystal's structure and ground state.", "Without a U, the gap in r²SCAN of a compound with moments on an open d shell can be several times too narrow."]}, "run_times": {"this_property": ["Our DFT code, r²SCAN single point with density of states (18 atoms, 4×4×4 k-mesh, 9×9×9 k-mesh for the density of states, spin-polarised): 33 s on 16 vCPUs (Intel Xeon)."]}}